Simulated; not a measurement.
{"material": "amorphous SiO₂/largely crystalline HfO₂ with an oxide layer of 50% Mo and 50% Zr", "family": "dipole layers between amorphous silica and largely crystalline hafnia", "design": {"dopant": "Zr", "codopant": "Mo", "share": 50}, "added_cations_1e14_per_cm2": {"Mo": 3.63, "Zr": 3.63}, "method": "Learned potentials made this structure. NEP89 quenched the two films, and PET-MAD relaxed them, and then, with every mass set to 25 u, melted the middle of the stack at 5000 K, held it at 3200 K for 4.5 ps, cooled it to 1400 K in 9 ps and then to 100 K, and relaxed it. r²SCAN at 500 eV (PAW, Γ point, dipole correction) then relaxed it for up to 12 steps, towards 0.12 eV/Å. Atoms tagged 0 stayed where the potentials put them, and those tagged 2 moved as one body. The undoped stacks' and crystalline oxides' values were calculated beforehand in the DFT code, with the same PAW files. A threshold shift is the vacuum step of a blank, which is the same stack with a layer of HfO₂, less this stack's.", "check_against_measurements": "This method missed its check: for six elements, differences between mean shifts were 0.32 V off, where 0.25 was allowed and predicting no change gives 0.44. That supports a large change's direction, and not its size. The other quantities are unchecked. No measured shift was compared for Mo. No measured shift was compared for Zr.", "limits": "There is no silicon channel, gate metal or fixed charge, and the layer was put at the interface by hand. The potentials have no explicit long-range electrostatics. PET-MAD's energies favour large dipoles more than r²SCAN's do, so it probably exaggerates differences between layers. The slab's free faces can set its gap. The melt's height is fixed by an assumed volume for each oxide, which the added thickness mostly repeats.", "note": "This is one small glass. Its step scatters from glass to glass by 0.6 to 1.2 V, depending on the layer, so only the mean of many is a prediction. A state's shares are as the DFT code divides it among the atoms, and another division would give other shares.", "zero_of_the_shifts": "The blank only adds HfO₂ to HfO₂, which should shift nothing, yet its vacuum step lies 0.26 ± 0.05 V from that of the stack with no layer, for an unknown cause. So the zero of these shifts is unsure by about that much, and those from the blank were mostly more negative than the measured ones. This layer's mean shift is negative from the blank and positive from the stack with no layer, so the calculation doesn't show which way it moves a threshold.", "threshold_shift_of_all_cells_V": {"mean": -0.153, "standard_error": 0.071, "cells": 123, "mean_from_the_stack_with_no_layer": 0.115}, "r2SCAN": {"vacuum_step_hafnia_less_silica_eV": -1.168, "slab_gap_eV": 2.378, "highest_filled_state_shares": {"O": 0.95, "Si": 0.0, "Hf": 0.04, "Mo": 0.0, "Zr": 0.0}, "lowest_empty_state_shares": {"O": 0.35, "Si": 0.02, "Hf": 0.01, "Mo": 0.61, "Zr": 0.01}, "threshold_shift_V": -0.424, "largest_force_left_eV_per_angstrom": 0.106, "dopants": {"Mo": {"effective_coordination_number": 4.26, "oxygen_bond_angstrom": 1.801, "share_of_its_oxygens_on_Si": 0.35, "share_of_its_oxygens_on_Hf": 0.24}, "Zr": {"effective_coordination_number": 5.68, "oxygen_bond_angstrom": 2.088, "share_of_its_oxygens_on_Si": 0.15, "share_of_its_oxygens_on_Hf": 0.6}}, "Si_O_Si_bridges": 43, "oxygens_on_one_Si": 10, "O_O_bonds": 0}, "structure_from_the_learned_potentials": {"cell_angstrom": [10.5, 10.5, 30.0], "elements": "O O O Si O O Si O O Si Si Si O O Si Si O Si O Si O Si Si Si O O Si O Si O O O Si Si O O Si O O Si O O Si O O O O O O O O O O Si O Si Si O O Si O O O O O O O O Si O O O O O O O Hf Hf Hf Hf Hf Hf O Hf O Hf O O O O Hf O Hf O O O Hf O O Hf O O O O O O Hf Hf O O O O Hf Hf O O O O O O O O O O Hf O O O O O Hf Hf Hf Hf O Hf O Hf O O O O O Hf O O Mo O Mo O O Mo O O O O O O Zr O O O O O O Zr O Zr Mo O O Zr", "tags": "1001000010000011101111011111001000101000010000101111001100011000011101012112222121111112122211222211221111112121212121112122212122112222121212211111111111111111111111111111", "positions_angstrom": [[1.009, 10.442, 12.9], [1.394, 6.51, 7.43], [8.62, 4.161, 5.172], [9.609, 2.469, 12.704], [8.257, 10.079, 8.712], [5.277, 7.773, 5.644], [3.845, 8.242, 6.212], [9.301, 0.424, 6.61], [6.77, 9.598, 16.422], [4.896, 7.31, 8.923], [1.675, 0.043, 8.798], [8.517, 4.153, 8.3], [9.757, 8.275, 7.344], [2.667, 0.768, 7.761], [8.445, 9.779, 10.322], [7.054, 0.795, 12.559], [6.066, 2.065, 12.224], [6.628, 7.547, 6.498], [4.176, 5.812, 9.178], [0.69, 0.543, 11.401], [4.246, 2.272, 10.134], [6.021, 0.114, 15.454], [4.367, 3.67, 6.215], [4.537, 5.845, 10.748], [9.822, 10.454, 10.803], [8.54, 1.279, 12.97], [8.556, 5.084, 11.356], [0.711, 8.204, 11.758], [2.022, 5.938, 6.047], [6.277, 7.185, 8.065], [6.46, 0.053, 13.879], [3.202, 4.806, 6.08], [3.911, 0.792, 6.75], [8.727, 9.536, 7.262], [6.494, 2.698, 9.62], [3.847, 7.892, 7.816], [10.084, 7.397, 10.949], [3.892, 2.138, 5.792], [4.679, 3.568, 7.804], [0.535, 7.675, 8.15], [0.061, 2.708, 6.341], [7.42, 5.867, 12.2], [7.195, 4.681, 5.843], [7.486, 8.92, 6.43], [1.434, 8.998, 8.394], [0.747, 5.16, 5.33], [5.3, 4.492, 11.284], [3.81, 9.864, 5.969], [0.128, 6.992, 9.51], [7.211, 10.365, 11.226], [9.868, 5.974, 11.665], [6.341, 4.488, 17.423], [7.202, 4.192, 7.38], [10.064, 4.243, 5.992], [8.679, 8.209, 10.703], [3.456, 6.462, 13.307], [5.148, 2.332, 8.733], [7.341, 6.294, 5.781], [0.371, 0.977, 8.597], [5.534, 2.914, 10.959], [1.931, 0.222, 10.4], [2.702, 7.331, 5.458], [9.688, 4.899, 7.443], [8.979, 2.593, 8.417], [5.714, 4.137, 5.365], [0.351, 2.096, 11.729], [3.056, 5.171, 14.148], [8.326, 4.867, 9.758], [9.943, 1.676, 7.465], [4.972, 6.902, 13.696], [5.21, 1.019, 7.746], [1.403, 9.401, 15.333], [9.9, 0.774, 24.828], [6.44, 1.799, 21.05], [4.098, 3.581, 16.104], [1.15, 3.167, 22.812], [2.903, 4.584, 23.293], [1.15, 1.922, 24.4], [8.156, 7.166, 24.403], [2.234, 5.048, 15.928], [6.402, 4.585, 23.292], [9.884, 5.675, 19.206], [9.778, 6.644, 17.462], [8.079, 8.163, 20.705], [1.111, 4.55, 19.244], [4.607, 2.893, 20.673], [9.898, 8.206, 14.016], [8.162, 8.416, 22.82], [7.677, 6.99, 18.851], [1.152, 5.695, 23.012], [9.903, 9.83, 23.306], [1.154, 8.416, 22.82], [1.138, 3.148, 20.734], [6.438, 6.97, 21.043], [9.906, 8.462, 24.782], [2.902, 8.464, 24.776], [8.152, 1.919, 24.398], [2.9, 3.217, 24.768], [1.324, 7.221, 18.989], [6.315, 5.51, 19.493], [9.901, 3.215, 24.773], [4.651, 0.446, 23.009], [9.836, 7.06, 20.642], [2.944, 9.591, 21.12], [6.45, 9.553, 21.199], [2.898, 4.327, 21.183], [6.41, 0.386, 19.625], [2.97, 5.697, 19.446], [4.654, 5.699, 23.005], [9.837, 9.197, 17.341], [6.399, 3.216, 24.764], [10.142, 1.847, 20.298], [2.9, 9.832, 23.302], [8.232, 2.945, 20.629], [2.907, 6.022, 24.821], [6.42, 4.273, 21.114], [8.154, 0.442, 23.014], [9.889, 4.269, 21.207], [8.023, 1.52, 19.08], [2.619, 9.381, 17.419], [2.901, 0.776, 24.824], [8.247, 4.45, 19.261], [1.149, 0.444, 23.015], [4.649, 3.172, 22.809], [6.401, 9.833, 23.301], [4.733, 6.785, 19.21], [6.403, 6.022, 24.82], [4.802, 9.509, 19.242], [8.157, 3.167, 22.812], [8.154, 5.695, 23.009], [9.698, 0.214, 19.042], [4.678, 8.124, 20.732], [4.65, 1.922, 24.394], [4.655, 7.168, 24.399], [9.902, 6.02, 24.825], [9.903, 4.582, 23.297], [7.983, 9.478, 19.081], [1.153, 7.167, 24.404], [4.569, 4.306, 19.294], [6.404, 8.464, 24.773], [2.864, 7.1, 20.939], [4.653, 8.421, 22.817], [6.399, 0.776, 24.822], [1.142, 8.4, 20.685], [8.577, 3.097, 16.291], [1.199, 6.667, 15.601], [2.653, 0.282, 16.109], [2.779, 1.365, 17.501], [10.16, 2.553, 16.038], [6.368, 4.282, 14.632], [3.309, 6.08, 11.743], [0.951, 8.722, 13.601], [0.724, 3.852, 16.596], [1.655, 1.42, 15.24], [10.292, 1.265, 17.27], [9.772, 9.575, 21.068], [7.599, 7.064, 15.515], [2.551, 7.785, 13.551], [6.745, 6.19, 14.017], [2.717, 1.849, 20.475], [6.225, 1.656, 16.061], [10.203, 2.796, 14.171], [3.006, 5.878, 17.432], [5.251, 7.4, 10.528], [8.755, 3.651, 12.061], [8.139, 8.08, 17.182], [1.107, 9.992, 19.361], [0.966, 7.944, 17.086], [5.819, 3.467, 16.132], [4.344, 0.05, 15.388], [4.821, 1.518, 19.126], [3.125, 0.181, 19.256]]}, "structure_after_r2SCAN": {"cell_angstrom": [10.5, 10.5, 30.0], "elements": "O O O Si O O Si O O Si Si Si O O Si Si O Si O Si O Si Si Si O O Si O Si O O O Si Si O O Si O O Si O O Si O O O O O O O O O O Si O Si Si O O Si O O O O O O O O Si O O O O O O O Hf Hf Hf Hf Hf Hf O Hf O Hf O O O O Hf O Hf O O O Hf O O Hf O O O O O O Hf Hf O O O O Hf Hf O O O O O O O O O O Hf O O O O O Hf Hf Hf Hf O Hf O Hf O O O O O Hf O O Mo O Mo O O Mo O O O O O O Zr O O O O O O Zr O Zr Mo O O Zr", "tags": "1001000010000011101111011111001000101000010000101111001100011000011101012112222121111112122211222211221111112121212121112122212122112222121212211111111111111111111111111111", "positions_angstrom": [[0.95, 10.349, 12.917], [1.394, 6.51, 7.43], [8.62, 4.161, 5.172], [9.507, 2.439, 12.66], [8.257, 10.079, 8.712], [5.277, 7.773, 5.644], [3.845, 8.242, 6.212], [9.301, 0.424, 6.61], [6.59, 9.954, 16.451], [4.896, 7.31, 8.923], [1.675, 0.043, 8.798], [8.517, 4.153, 8.3], [9.757, 8.275, 7.344], [2.667, 0.768, 7.761], [8.427, 9.755, 10.329], [6.973, 0.798, 12.536], [6.03, 2.094, 12.197], [6.628, 7.547, 6.498], [4.154, 5.831, 9.204], [0.67, 0.489, 11.446], [4.226, 2.281, 10.115], [5.81, 0.374, 15.408], [4.367, 3.67, 6.215], [4.517, 5.902, 10.777], [9.81, 10.415, 10.807], [8.471, 1.236, 12.962], [8.501, 5.046, 11.319], [0.682, 8.048, 11.877], [2.022, 5.938, 6.047], [6.277, 7.185, 8.065], [6.306, 0.142, 13.864], [3.202, 4.806, 6.08], [3.911, 0.792, 6.75], [8.727, 9.536, 7.262], [6.478, 2.729, 9.623], [3.847, 7.892, 7.816], [10.06, 7.344, 10.971], [3.892, 2.138, 5.792], [4.679, 3.568, 7.804], [0.535, 7.675, 8.15], [0.061, 2.708, 6.341], [7.401, 5.818, 12.21], [7.195, 4.681, 5.843], [7.486, 8.92, 6.43], [1.434, 8.998, 8.394], [0.747, 5.16, 5.33], [5.226, 4.516, 11.294], [3.81, 9.864, 5.969], [0.148, 7.014, 9.528], [7.173, 10.34, 11.22], [9.837, 5.891, 11.63], [6.069, 4.692, 17.438], [7.202, 4.192, 7.38], [10.064, 4.243, 5.992], [8.666, 8.182, 10.714], [3.562, 6.877, 13.267], [5.148, 2.332, 8.733], [7.341, 6.294, 5.781], [0.371, 0.977, 8.597], [5.495, 2.951, 10.946], [1.901, 0.204, 10.413], [2.702, 7.331, 5.458], [9.688, 4.899, 7.443], [8.979, 2.593, 8.417], [5.714, 4.137, 5.365], [0.32, 2.04, 11.802], [3.258, 5.664, 14.27], [8.274, 4.913, 9.715], [9.943, 1.676, 7.465], [5.109, 7.331, 13.477], [5.21, 1.019, 7.746], [1.136, 9.563, 15.361], [9.565, 1.13, 24.799], [6.118, 2.172, 21.014], [3.797, 3.943, 16.13], [0.816, 3.523, 22.783], [2.568, 4.94, 23.265], [0.816, 2.277, 24.371], [7.822, 7.522, 24.374], [2.064, 5.458, 15.782], [6.068, 4.941, 23.264], [9.545, 6.041, 19.214], [9.603, 6.899, 17.391], [7.761, 8.519, 20.687], [0.779, 4.905, 19.193], [4.274, 3.278, 20.625], [9.611, 8.305, 13.89], [7.827, 8.771, 22.792], [7.467, 7.289, 18.833], [0.818, 6.05, 22.984], [9.569, 10.186, 23.277], [0.819, 8.772, 22.791], [0.812, 3.517, 20.7], [6.104, 7.332, 20.972], [9.572, 8.818, 24.754], [2.567, 8.82, 24.747], [7.817, 2.275, 24.369], [2.565, 3.573, 24.74], [0.965, 7.599, 19.055], [5.984, 5.868, 19.458], [9.566, 3.571, 24.745], [4.316, 0.802, 22.98], [9.499, 7.428, 20.659], [2.641, 9.943, 21.092], [6.124, 9.914, 21.172], [2.561, 4.712, 21.141], [6.09, 0.752, 19.602], [2.607, 6.103, 19.438], [4.319, 6.054, 22.976], [9.656, 9.462, 17.425], [6.065, 3.572, 24.735], [9.815, 2.228, 20.256], [2.565, 10.188, 23.273], [7.92, 3.289, 20.6], [2.572, 6.378, 24.793], [6.052, 4.646, 21.07], [7.819, 0.798, 22.985], [9.568, 4.643, 21.174], [7.713, 1.864, 19.052], [2.29, 9.654, 17.464], [2.567, 1.132, 24.796], [7.915, 4.793, 19.261], [0.815, 0.8, 22.986], [4.314, 3.528, 22.781], [6.067, 10.189, 23.273], [4.383, 7.155, 19.145], [6.069, 6.378, 24.792], [4.484, 9.884, 19.214], [7.823, 3.523, 22.783], [7.82, 6.051, 22.981], [9.391, 0.556, 19.018], [4.35, 8.495, 20.695], [4.316, 2.278, 24.365], [4.32, 7.524, 24.371], [9.568, 6.376, 24.797], [9.569, 4.938, 23.269], [7.672, 9.819, 19.054], [0.819, 7.523, 24.375], [4.208, 4.694, 19.228], [6.07, 8.82, 24.745], [2.555, 7.452, 20.938], [4.318, 8.776, 22.789], [6.065, 1.131, 24.793], [0.813, 8.808, 20.673], [8.514, 3.685, 16.312], [0.93, 6.999, 15.234], [2.426, 0.459, 16.043], [2.564, 1.609, 17.386], [9.973, 2.896, 15.996], [6.084, 4.705, 14.664], [3.328, 6.253, 11.785], [0.769, 8.655, 13.701], [0.754, 4.048, 16.412], [1.487, 1.561, 15.105], [9.974, 1.591, 17.201], [9.435, 9.948, 21.035], [7.441, 7.365, 15.565], [2.615, 8.136, 13.545], [6.777, 6.508, 13.969], [2.392, 2.234, 20.424], [5.989, 1.987, 15.857], [9.94, 2.943, 14.138], [2.397, 6.493, 17.346], [5.274, 7.429, 10.511], [8.67, 3.555, 11.89], [7.933, 8.439, 17.192], [0.803, 10.449, 19.414], [0.787, 8.118, 17.034], [5.519, 3.783, 16.084], [4.156, 0.213, 15.391], [4.509, 1.901, 19.098], [2.806, 0.558, 19.21]]}, "run_times": ["melt and quench of 2 cells with the learned potential PET-MAD, 64 runs (172 atoms): 2,144 to 6,633 s each on 4 vCPUs (AMD EPYC, Intel Xeon).", "r²SCAN relaxation, 127 runs (172 atoms): 118 to 975 s each on 16 vCPUs (AMD EPYC, Intel Xeon).", "HSE06 single point, 4 runs (172 atoms): 532 to 841 s each on 16 vCPUs (AMD EPYC)."]}